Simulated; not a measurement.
{"formula": "URuH5", "space_group": "Immm", "property": "magnetic ground state among collinear orders", "method": {"name": "r²SCAN", "program": "dft", "known_error": "On compounds of Ce, Yb and the actinides in our tests, it told rightly whether a magnet has a net moment or is an antiferromagnet in 29 of 41, and gave moments to 30 of 43 that have no magnetic order. Its competing phases and elements may have used any of our builds. Put on one zero, their energies agreed within 0.13 meV per atom in nine of ten, but about one magnetic run in fifty ended in another state."}, "notes": ["The moments are spins alone, and a site's is that within a sphere whose radius is about 0.4 of its atom's shortest bond.", "The values with spin–orbit coupling rest on a further run, with no atom moved and the spins started along c. All the others leave it out. A small change in an actinide's spin doesn't show that the coupling matters little.", "A partly filled 5f shell has several states in r²SCAN, and a calculation can end in one that is up to 0.1 eV per atom above the lowest, with another gap and another ranking of the magnetic orders. In our tests, r²SCAN's volumes for metals with moments on uranium ran from 4% too small to 7% too large.", "The moments on uranium are the spins alone, without the orbital moment, which opposes the spin and is usually as large or larger. The real moments on uranium, and their order, may be quite different, and in many such metals they vanish.", "DFT can miss strong correlation in the 5f bands of uranium, so the real states at the Fermi level may be quite different.", "r²SCAN can give a metal moments that are too large, or that the real one lacks, and can choose the wrong order."], "caution": "Some of these results are doubtful; see the notes after them.", "structure": {"cell": {"a": 3.811, "b": 4.73, "c": 6.759}, "sites": [["U", "2a", 0, 0, 0], ["Ru", "2c", 0.5, 0.5, 0], ["H", "2d", 0.5, 0, 0.5], ["H", "8l", 0, 0.263, 0.33]], "relaxed_in": "r²SCAN", "starting_structure": "a calculated one from the Alexandria database"}, "values": {"magnetic_order": "antiferromagnetic", "kind_of_order_is_decided_in_this_method": true, "net_moment_μB_per_formula_unit": 0.0, "site_moments_μB": {"U": [2.07, -2.07], "Ru": [0.1, -0.1]}, "with_spin_orbit": {"sizes_of_spin_moments_μB": {"U": 1.91}}, "without_it_on_the_same_k_points": {"sizes_of_spin_moments_μB": {"U": 2.05}}, "list_of_orders": [{"order": "the ground state's order (spins opposed in none of the U–U pairs at 3.81 Å and all at 4.54 Å)", "energy_meV_per_magnetic_atom": -7.2}, {"order": "parallel spins", "energy_meV_per_magnetic_atom": 0}, {"order": "spins opposed in all of the U–U pairs at 3.81 Å, half at 4.54 Å and none at 6.76 Å", "energy_meV_per_magnetic_atom": 2.0}, {"order": "spins opposed in all of the U–U pairs at 3.81 Å, half at 4.54 Å and all at 6.76 Å", "energy_meV_per_magnetic_atom": 2.8}]}, "ground_state": {"method": "r²SCAN", "program": "dft", "energy_above_hull_meV_per_atom": 0}, "notes_on_the_results": {"notes": ["By their coarse meshes of k-points, the list's energies can be several meV off.", "Spins are parallel out to 3.81 Å, and opposed in all of the U–U pairs at 4.54 Å and in none at 4.73 Å. The spins form alternating (001) layers, 3.4 Å apart.", "This is the lowest state found from nine collinear starts. The list's distances and energies, per U, are from rougher runs with fewer k-points, on the structure relaxed from parallel spins. With the two compared states relaxed and with the full k-points, this state lies 5.7 meV per U below parallel spins. The list leaves out further states, from +6.0 up."]}}